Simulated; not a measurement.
{"material": "amorphous Ga₀.₆Al₀.₄O₁.₅ on InP", "family": "amorphous insulators on silicon, germanium and other cubic channels", "design": {"channel": "InP", "host": "Ga", "guest": "Al", "share": 0.4, "nitrogen": 0}, "what": "band alignment of amorphous Ga₀.₆Al₀.₄O₁.₅ and InP(001), as the mean of 10 stacks", "method": "A stack is periodic, with two abrupt interfaces on InP(001), and has no native oxide, interlayer, hydrogen or fixed charge. Both of the channel's faces end in In. The insulator has just enough extra anions to take the electrons of the faces' cut bonds. The insulator was melted and quenched between the faces by the learned potential PET-MAD, with every mass set to 25 u, under restraints that keep the channel whole, its back bonds free of anions, the anions apart and the film unpolarised. Then r²SCAN relaxed it for up to about eight steps at one k-point, with the channel's inner planes held, and lined up the two sides by the potentials at their atoms. The insulator's edges are medians over 6 cells of the glass alone, which PET-MAD quenched and r²SCAN relaxed. They are from PBE0 with 1/ε∞ of exact exchange, in one snapshot of PET-MAD's zero-point and 300 K vibrations. The channel's edges are HSE06's at r²SCAN's lattice, with the valence edge raised as spin–orbit coupling raises r²SCAN's. The code is our DFT code, but for the channel's lattice and spin–orbit shift and the glass's ε∞, which are VASP's. The optical permittivity is from r²SCAN in VASP.", "check_against_measurements": {"summary": "This method failed its check, against internal photoemission from one group on 12 channels and photoemission from seven groups on silicon. Between channels, a change in the insulator's conduction edge over the channel's valence edge was 0.68 eV off (root mean square), where 0.5 was allowed and predicting no change gives 0.70. A change of insulator was 0.69 eV off for electrons, against 0.64, and 0.87 for holes, against 0.92. Without silica, both were about twice as far off as predicting no change. Against internal photoemission, the conduction edges of insulators other than silica lay 0.5 eV too low on silicon, on average, and 0.5 eV too high on germanium. Barriers for holes were 0.7 eV too high on average, and Al₂O₃'s and HfO₂'s on silicon 0.9 to 2.3 eV too high. Nine of the alloy channels weren't compared, SiGe among them. The channel's gap, which the barrier for electrons subtracts, is unchecked, as are the density, the permittivity and the bonds.", "properties": {}}, "caveats": ["The potential feels no long-range field, and it sets where the ions near the interface end up, and so the interface's dipole. Melting eight pairs again in r²SCAN moved their mean barriers by up to 0.7 eV, and the standard errors leave that out.", "A stack has a gap if r²SCAN gives it over 0.3 eV at its one k-point. The others are averaged in, and the mean is unsound if they are the majority.", "By our own rule, a cell is partly crystallised if its cations' strongest Bragg peak is over half a perfect crystal's. Glassy ones have 0.15 to 0.4 of it, and some lie between.", "The hybrid's gaps of these glasses can miss those of real films by about 2 eV either way. Silica's is 9.9 eV against a measured 8.9 (Afanas'ev and Stesmans, 2000)."], "percent_of_stacks_with_a_gap": 100.0, "channel_gap_ev": 1.329, "values": {"electron_barrier_ev": 1.161, "hole_barrier_ev": 2.893, "insulator_gap_ev": 5.384, "density_g_cm3": 4.226, "optical_permittivity": 3.096}, "standard_errors_of_sampling": {"electron_barrier_ev": 0.123, "hole_barrier_ev": 0.141, "insulator_gap_ev": 0.097, "density_g_cm3": 0.053, "optical_permittivity": 0.029}, "standard_deviation_between_stacks_ev": 0.372, "with_the_glass_edges_from": {"r2scan": {"electron_barrier_ev": 0.379, "hole_barrier_ev": 1.33}, "hse06": {"electron_barrier_ev": 0.707, "hole_barrier_ev": 2.144}, "dielectric_dependent_pbe0_at_rest": {"electron_barrier_ev": 1.301, "hole_barrier_ev": 3.043}}, "partly_crystallised_but_counted_with_the_rest": {"stacks": "0 of 10", "cells_of_the_glass": "0 of 6"}, "definitions": "The barrier for holes is the channel's valence edge less the insulator's, and that for electrons is the insulator's conduction edge less the channel's. By our own rule, the glass's valence edge passes over one filled level for every 20 anions, which in oxides usually puts it 0.2 to 0.7 eV under the highest, and with nitrogen can put it further. Its conduction edge passes over up to as many empty levels that are spread over fewer than ten atoms.", "run_times": ["r²SCAN and HSE06 on the channel's crystal in our DFT code (8 atoms): 28 s on 16 vCPUs (AMD EPYC).", "melt, quench and vibrations of the glass with PET-MAD, 6 runs (125 atoms): 1,431 to 3,516 s each on 4 vCPUs (AMD EPYC, Intel Xeon).", "r²SCAN relaxation of the glass in our DFT code, 6 runs (125 atoms): 185 to 654 s each on 16 vCPUs (AMD EPYC, Intel Xeon).", "levels of the glass in our DFT code, once with HSE06 and twice with dielectric-dependent PBE0, 6 runs (125 atoms): 289 to 630 s each on 16 vCPUs (AMD EPYC, Intel Xeon).", "melt and quench of the insulator on the channel with PET-MAD, 10 runs (270 atoms): 1,260 to 2,231 s each on 16 vCPUs (AMD EPYC).", "r²SCAN relaxation of the stack in our DFT code, 10 runs (270 atoms): 179 to 487 s each on 16 vCPUs (AMD EPYC, Intel Xeon)."]}